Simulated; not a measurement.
{"material": "β-Al₁.₅In₀.₅O₃/β-In₀.₂₅Ga₁.₇₅O₃ on β-Al₁.₅In₀.₅O₃(001)", "family": "junctions of β-Ga₂O₃'s alloys", "design": {"substrate": "beta-Al1.5In0.5O3", "face": "001", "first": "beta-Al1.5In0.5O3", "second": "beta-In0.25Ga1.75O3"}, "junction": "β-Al₁.₅In₀.₅O₃/β-In₀.₂₅Ga₁.₇₅O₃ on β-Al₁.₅In₀.₅O₃(001)", "structure": "β-gallia", "substrate": "β-Al₁.₅In₀.₅O₃", "face": "(001)", "method": {"program": "dft", "version": "0.2.0 for most permittivities and relaxations of superlattices", "settings": "PAW at 520 eV. Each layer is relaxed in r²SCAN as a strained bulk crystal. Its band edges are those of a dielectric-dependent hybrid, which is PBE0 with its share of exact exchange set once to the inverse of the layer's electronic permittivity in r²SCAN. r²SCAN adds the shifts from a finer k-mesh and from spin–orbit coupling. The potentials at the atoms of an r²SCAN superlattice line up the two layers, whose middles are held while the interfaces relax, and the barriers are the mean of its two interfaces'."}, "check_against_measurements": {"summary": "The barrier for electrons was compared with 10 measured junctions of β-(Al,Ga)₂O₃ on β-Ga₂O₃ (Bhuiyan et al., 2020, 2021 and 2023; Wakabayashi et al., 2018), each a valence offset from photoemission plus measured gaps, with up to 52% Al, which was rounded to eighths. Its mean error was 0.07 eV in a value and 0.12 eV in a change between two junctions, but nine of the ten come from one laboratory and are uncertain by 0.15 to 0.2 eV, and four are on (100), which isn't offered here since its calculated value depends by up to 0.2 eV on where the alloy's cell is cut. The barrier for holes, on which the type of alignment rests, failed its check, and the face's effect, alloys with In or more Al, other substrates and the gaps are unchecked.", "properties": {"barrier for electrons": {"bar": "met", "least_change_taken_as_resolved": "0.2 eV"}}, "failed": {"barrier for holes": "an error in a change of 0.133 eV, against a bar of 0.06 and 0.125 for predicting no change"}}, "warnings": "An alloy is one small ordered cell, the interfaces are undoped, and the atoms don't vibrate. Whether a layer could be grown, or would relax its strain, separate or take another structure, is untested.", "definitions": "The barrier for electrons is the second layer's conduction edge less the first's, and that for holes is the first's valence edge less the second's. Of the four methods, the last is the result, and the only one that the check against measurements speaks of. The substrate only sets the lattice in the plane. Strain is positive under tension, against a lattice that in an alloy is interpolated linearly between calculated ones.", "barriers_from_the_first_layer_into_the_second_eV": {"r²SCAN": {"electrons": -0.884, "holes": 0.079}, "HSE06": {"electrons": -0.774, "holes": 0.042}, "dielectric-dependent hybrid": {"electrons": -0.946, "holes": -0.294}, "that hybrid with spin–orbit coupling": {"electrons": -0.947, "holes": -0.295}}, "calculated_alignment": "straddling (type I)", "layers": [{"material": "β-Al₁.₅In₀.₅O₃", "is_an_ordered_model_of_an_alloy": true, "strains_along_the_cell_vectors_in_the_plane_percent": [0.0, 0.0], "principal_strains_in_the_plane_percent": [0.0, 0.0], "strain_along_the_growth_percent": 0.66, "mean_bonds_A": {"In–O": 2.14, "Al–O": 1.969, "Al–O in tetrahedra": 1.774}, "electronic_permittivity_r2scan": 3.22, "share_of_exact_exchange": 0.311, "orbitals_of_the_edges_r2scan": {"valence": {"O 2p": 0.969, "Al 3p": 0.02}, "conduction": {"O 2s": 0.282, "O 2p": 0.093, "In 5s": 0.324, "In 5p": 0.02, "Al 3s": 0.274, "Al 3p": 0.008}}, "gap_eV": {"r²SCAN": 3.688, "HSE06": 4.748, "dielectric-dependent hybrid": 6.103, "that hybrid with spin–orbit coupling": 6.105}, "structure_before_relaxing_A": {"symbols": ["O", "O", "O", "O", "O", "O", "O", "O", "O", "O", "O", "O", "In", "Al", "In", "Al", "Al", "Al", "Al", "Al"], "cell": [[12.283, 0.0, 0.0], [0.0, 3.035, 0.0], [-1.299988, 0.0, 5.623701]], "positions": [[1.883696, 0.0, 0.618607], [8.025196, 1.5175, 0.618607], [5.758271, 0.0, 1.445291], [11.899771, 1.5175, 1.445291], [9.589946, 0.0, 2.457557], [3.448446, 1.5175, 2.457557], [1.393066, 0.0, 3.166144], [7.534566, 1.5175, 3.166144], [5.224741, 0.0, 4.17841], [-0.916759, 1.5175, 4.17841], [9.099316, 0.0, 5.005094], [2.957816, 1.5175, 5.005094], [7.698584, 0.0, 1.765842], [1.557084, 1.5175, 1.765842], [3.284428, 0.0, 3.857859], [9.425928, 1.5175, 3.857859], [10.911032, 0.0, 1.152859], [4.769532, 1.5175, 1.152859], [0.07198, 0.0, 4.470842], [6.21348, 1.5175, 4.470842]]}, "structure_after_relaxing_A": {"symbols": ["O", "O", "O", "O", "O", "O", "O", "O", "O", "O", "O", "O", "In", "Al", "In", "Al", "Al", "Al", "Al", "Al"], "cell": [[12.283, 0.0, 0.0], [0.0, 3.035, 0.0], [-1.245511, 0.0, 5.660854]], "positions": [[1.686564, -0.0, 0.547674], [8.065881, 1.5175, 0.523594], [5.5726, -0.0, 1.446389], [11.870953, 1.5175, 1.430601], [9.796638, 0.0, 2.56557], [3.317585, 1.5175, 2.233616], [1.24085, -0.0, 3.095284], [7.719904, 1.5175, 3.427238], [5.464888, 0.0, 4.214465], [-0.833464, 1.5175, 4.230254], [9.350925, 0.0, 5.11318], [2.971608, 1.5175, 5.13726], [7.7164, 0.0, 1.879726], [1.423045, 1.5175, 1.678106], [3.321088, -0.0, 3.781128], [9.614444, 1.5175, 3.982748], [10.989992, 0.0, 1.194553], [4.70456, 1.5175, 1.128054], [0.047496, -0.0, 4.466301], [6.332928, 1.5175, 4.5328]]}}, {"material": "β-In₀.₂₅Ga₁.₇₅O₃", "is_an_ordered_model_of_an_alloy": true, "strains_along_the_cell_vectors_in_the_plane_percent": [-1.23, -1.65], "principal_strains_in_the_plane_percent": [-1.65, -1.23], "strain_along_the_growth_percent": 1.11, "mean_bonds_A": {"In–O": 2.132, "Ga–O": 1.998, "Ga–O in tetrahedra": 1.841}, "electronic_permittivity_r2scan": 3.8, "share_of_exact_exchange": 0.263, "orbitals_of_the_edges_r2scan": {"valence": {"O 2p": 0.981, "Ga 4p": 0.006, "Ga 3d": 0.006}, "conduction": {"O 2s": 0.312, "O 2p": 0.015, "In 5s": 0.109, "Ga 4s": 0.548, "Ga 4p": 0.015}}, "gap_eV": {"r²SCAN": 2.883, "HSE06": 4.015, "dielectric-dependent hybrid": 4.863, "that hybrid with spin–orbit coupling": 4.863}, "structure_before_relaxing_A": {"symbols": ["O", "O", "O", "O", "O", "O", "O", "O", "O", "O", "O", "O", "In", "Ga", "Ga", "Ga", "Ga", "Ga", "Ga", "Ga"], "cell": [[12.283, 0.0, 0.0], [0.0, 3.035, 0.0], [-1.362531, 0.0, 5.753146]], "positions": [[1.876817, 0.0, 0.632846], [8.018317, 1.5175, 0.632846], [5.742198, 0.0, 1.478559], [11.883698, 1.5175, 1.478559], [9.562615, 0.0, 2.514125], [3.421115, 1.5175, 2.514125], [1.357854, 0.0, 3.239021], [7.499354, 1.5175, 3.239021], [5.178272, 0.0, 4.274587], [-0.963228, 1.5175, 4.274587], [9.043653, 0.0, 5.1203], [2.902153, 1.5175, 5.1203], [7.678945, 0.0, 1.806488], [1.537445, 1.5175, 1.806488], [3.241524, 0.0, 3.946658], [9.383024, 1.5175, 3.946658], [10.898211, 0.0, 1.179395], [4.756711, 1.5175, 1.179395], [0.022258, 0.0, 4.573751], [6.163758, 1.5175, 4.573751]]}, "structure_after_relaxing_A": {"symbols": ["O", "O", "O", "O", "O", "O", "O", "O", "O", "O", "O", "O", "In", "Ga", "Ga", "Ga", "Ga", "Ga", "Ga", "Ga"], "cell": [[12.283, 0.0, 0.0], [0.0, 3.035, 0.0], [-1.347185, 0.0, 5.766511]], "positions": [[1.916302, 0.0, 0.653746], [8.099671, 1.5175, 0.490611], [5.572478, -0.0, 1.371364], [11.918646, 1.5175, 1.48999], [9.688307, 0.0, 2.613855], [3.381774, 1.5175, 2.508392], [1.348567, 0.0, 3.234276], [7.546398, 1.5175, 3.373705], [5.143559, -0.0, 4.231565], [-0.884048, 1.5175, 4.351569], [9.162237, 0.0, 5.190681], [2.852678, 1.5175, 5.059052], [7.637979, -0.0, 1.835595], [1.509802, 1.5175, 1.832209], [3.231525, 0.0, 3.897451], [9.49328, 1.5175, 4.034659], [10.928731, 0.0, 1.216729], [4.583097, 1.5175, 1.085119], [0.100676, 0.0, 4.632752], [6.126484, 1.5175, 4.561789]]}}], "superlattice": {"thicknesses_A": {"β-Al₁.₅In₀.₅O₃": 14.2, "β-In₀.₂₅Ga₁.₇₅O₃": 14.4}, "atoms_held": [1, 4, 7, 10, 13, 16, 19, 21, 23, 25, 26, 28, 31, 34, 37, 39, 41, 44, 46, 48, 51, 53, 54, 56, 58, 60, 63, 66, 69, 72, 75, 78, 80, 82, 85, 88, 91, 93, 95, 98], "structure_before_relaxing_A": {"symbols": ["O", "O", "O", "O", "O", "O", "O", "O", "O", "O", "O", "O", "O", "O", "O", "O", "O", "O", "O", "O", "O", "O", "O", "O", "O", "O", "O", "O", "O", "O", "In", "In", "In", "Al", "Al", "Al", "In", "In", "Al", "Al", "Al", "Al", "Al", "Al", "Al", "Al", "Al", "Al", "Al", "Al", "O", "O", "O", "O", "O", "O", "O", "O", "O", "O", "O", "O", "O", "O", "O", "O", "O", "O", "O", "O", "O", "O", "O", "O", "O", "O", "O", "O", "O", "O", "In", "In", "Ga", "Ga", "Ga", "Ga", "Ga", "Ga", "Ga", "Ga", "Ga", "Ga", "Ga", "Ga", "Ga", "Ga", "Ga", "Ga", "Ga", "Ga"], "cell": [[12.283, 0.0, 0.0], [0.0, 3.035, 0.0], [5.80126, 0.0, 28.568412]], "positions": [[1.686564, 0.0, 0.547674], [12.724053, 0.0, 6.208528], [11.478542, 0.0, 11.869382], [8.065881, 1.5175, 0.523594], [6.82037, 1.5175, 6.184448], [5.574859, 1.5175, 11.845302], [5.5726, 0.0, 1.446389], [4.327089, 0.0, 7.107243], [3.081578, 0.0, 12.768097], [11.870953, 1.5175, 1.430601], [10.625442, 1.5175, 7.091455], [9.379931, 1.5175, 12.752309], [9.796638, 0.0, 2.56557], [8.551127, 0.0, 8.226424], [7.305616, 0.0, 13.887278], [3.317585, 1.5175, 2.233616], [2.072074, 1.5175, 7.89447], [13.109563, 1.5175, 13.555324], [1.24085, 0.0, 3.095284], [12.278339, 0.0, 8.756138], [7.719904, 1.5175, 3.427238], [6.474393, 1.5175, 9.088092], [5.464888, 0.0, 4.214465], [4.219377, 0.0, 9.875319], [11.449536, 1.5175, 4.230254], [10.204025, 1.5175, 9.891108], [9.350925, 0.0, 5.11318], [8.105414, 0.0, 10.774034], [2.971608, 1.5175, 5.13726], [14.009097, 1.5175, 10.798114], [7.7164, 0.0, 1.879726], [6.470889, 0.0, 7.54058], [5.225378, 0.0, 13.201434], [1.423045, 1.5175, 1.678106], [12.460534, 1.5175, 7.33896], [11.215023, 1.5175, 12.999814], [3.321088, 0.0, 3.781128], [2.075577, 0.0, 9.441982], [9.614444, 1.5175, 3.982748], [8.368933, 1.5175, 9.643602], [10.989992, 0.0, 1.194553], [9.744481, 0.0, 6.855407], [8.49897, 0.0, 12.516261], [4.70456, 1.5175, 1.128054], [3.459049, 1.5175, 6.788908], [14.496538, 1.5175, 12.449762], [12.330496, 0.0, 4.466301], [11.084985, 0.0, 10.127155], [6.332928, 1.5175, 4.5328], [5.087417, 1.5175, 10.193654], [10.411932, 0.0, 17.689137], [9.064747, 0.0, 23.455648], [4.312301, 1.5175, 17.526002], [15.248116, 1.5175, 23.292513], [14.068108, 0.0, 18.406755], [12.720923, 0.0, 24.173266], [8.131276, 1.5175, 18.525381], [6.784091, 1.5175, 24.291892], [5.900937, 0.0, 19.649246], [16.836752, 0.0, 25.415757], [11.877404, 1.5175, 19.543783], [10.530219, 1.5175, 25.310294], [11.191382, 0.0, 14.503156], [9.844197, 0.0, 20.269667], [8.497012, 0.0, 26.036178], [5.106213, 1.5175, 14.642585], [16.042028, 1.5175, 20.409096], [14.694843, 1.5175, 26.175607], [14.986374, 0.0, 15.500445], [13.639189, 0.0, 21.266956], [12.292004, 0.0, 27.033467], [8.958767, 1.5175, 15.620449], [7.611582, 1.5175, 21.38696], [6.264397, 1.5175, 27.153471], [6.722052, 0.0, 16.459561], [5.374867, 0.0, 22.226072], [16.310682, 0.0, 27.992583], [12.695493, 1.5175, 16.327932], [11.348308, 1.5175, 22.094443], [10.001123, 1.5175, 27.860954], [3.850609, 0.0, 18.870986], [14.786424, 0.0, 24.637497], [10.005432, 1.5175, 18.8676], [8.658247, 1.5175, 24.634111], [13.07434, 0.0, 15.166331], [11.727155, 0.0, 20.932842], [10.37997, 0.0, 26.699353], [7.053095, 1.5175, 15.303539], [5.70591, 1.5175, 21.07005], [16.641725, 1.5175, 26.836561], [7.141361, 0.0, 18.25212], [5.794176, 0.0, 24.018631], [13.078727, 1.5175, 18.12051], [11.731542, 1.5175, 23.887021], [9.943491, 0.0, 15.901632], [8.596306, 0.0, 21.668143], [7.249121, 0.0, 27.434654], [3.686299, 1.5175, 15.830669], [14.622114, 1.5175, 21.59718], [13.274929, 1.5175, 27.363691]]}, "structure_after_relaxing_A": {"symbols": ["O", "O", "O", "O", "O", "O", "O", "O", "O", "O", "O", "O", "O", "O", "O", "O", "O", "O", "O", "O", "O", "O", "O", "O", "O", "O", "O", "O", "O", "O", "In", "In", "In", "Al", "Al", "Al", "In", "In", "Al", "Al", "Al", "Al", "Al", "Al", "Al", "Al", "Al", "Al", "Al", "Al", "O", "O", "O", "O", "O", "O", "O", "O", "O", "O", "O", "O", "O", "O", "O", "O", "O", "O", "O", "O", "O", "O", "O", "O", "O", "O", "O", "O", "O", "O", "In", "In", "Ga", "Ga", "Ga", "Ga", "Ga", "Ga", "Ga", "Ga", "Ga", "Ga", "Ga", "Ga", "Ga", "Ga", "Ga", "Ga", "Ga", "Ga"], "cell": [[12.283, 0.0, 0.0], [0.0, 3.035, 0.0], [5.80126, 0.0, 28.568412]], "positions": [[1.752088, 0.0, 0.637223], [12.724053, 0.0, 6.208528], [11.510338, 0.0, 11.882798], [8.034442, 1.5175, 0.496972], [6.82037, 1.5175, 6.184448], [5.597887, 1.5175, 11.823746], [5.534842, 0.0, 1.3682], [4.327089, 0.0, 7.107243], [3.052153, 0.0, 12.74161], [11.887168, 1.5175, 1.42367], [10.625442, 1.5175, 7.091455], [9.4136, 1.5175, 12.799315], [9.782728, 0.0, 2.560274], [8.551127, 0.0, 8.226424], [7.278065, 0.0, 13.850703], [3.339992, 1.5175, 2.227097], [2.072074, 1.5175, 7.89447], [13.123323, 1.5175, 13.682383], [1.251993, 0.0, 3.114469], [12.278339, 0.0, 8.756138], [7.710869, 1.5175, 3.410119], [6.474393, 1.5175, 9.088092], [5.476989, 0.0, 4.200512], [4.219377, 0.0, 9.875319], [11.44833, 1.5175, 4.216091], [10.204025, 1.5175, 9.891108], [9.350925, 0.0, 5.11318], [8.129296, 0.0, 10.783116], [2.971608, 1.5175, 5.13726], [13.986054, 1.5175, 10.810191], [7.682363, 0.0, 1.855289], [6.470889, 0.0, 7.54058], [5.177705, 0.0, 13.157854], [1.435755, 1.5175, 1.736632], [12.460534, 1.5175, 7.33896], [11.269922, 1.5175, 13.029724], [3.350997, 0.0, 3.776816], [2.075577, 0.0, 9.441982], [9.604556, 1.5175, 3.976656], [8.368933, 1.5175, 9.643602], [10.98913, 0.0, 1.211525], [9.744481, 0.0, 6.855407], [8.52592, 0.0, 12.525745], [4.669077, 1.5175, 1.026464], [3.459049, 1.5175, 6.788908], [14.449353, 1.5175, 12.487993], [12.330496, 0.0, 4.466301], [11.092923, 0.0, 10.137878], [6.332928, 1.5175, 4.5328], [5.08313, 1.5175, 10.188457], [10.418968, 0.0, 17.68406], [9.064747, 0.0, 23.455648], [4.287238, 1.5175, 17.520012], [15.248116, 1.5175, 23.292513], [14.068108, 0.0, 18.406755], [12.72424, 0.0, 24.178258], [8.131276, 1.5175, 18.525381], [6.790268, 1.5175, 24.283904], [5.900937, 0.0, 19.649246], [16.828001, 0.0, 25.417694], [11.877404, 1.5175, 19.543783], [10.52674, 1.5175, 25.309472], [11.14389, 0.0, 14.419586], [9.844197, 0.0, 20.269667], [8.50443, 0.0, 26.051864], [5.086569, 1.5175, 14.677293], [16.042028, 1.5175, 20.409096], [14.700652, 1.5175, 26.194206], [14.925392, 0.0, 15.495687], [13.639189, 0.0, 21.266956], [12.291655, 0.0, 27.013579], [8.966942, 1.5175, 15.640302], [7.611582, 1.5175, 21.38696], [6.243984, 1.5175, 27.08715], [6.73105, 0.0, 16.448293], [5.374867, 0.0, 22.226072], [16.338527, 0.0, 28.056597], [12.653751, 1.5175, 16.297558], [11.348308, 1.5175, 22.094443], [10.068426, 1.5175, 27.891688], [3.850609, 0.0, 18.870986], [14.795243, 0.0, 24.638824], [10.005432, 1.5175, 18.8676], [8.660249, 1.5175, 24.629201], [13.001428, 0.0, 15.110037], [11.727155, 0.0, 20.932842], [10.377887, 0.0, 26.699454], [7.073587, 1.5175, 15.288997], [5.70591, 1.5175, 21.07005], [16.621379, 1.5175, 26.86863], [7.143745, 0.0, 18.242318], [5.794176, 0.0, 24.018631], [13.070072, 1.5175, 18.098514], [11.731542, 1.5175, 23.887021], [9.958784, 0.0, 15.885555], [8.596306, 0.0, 21.668143], [7.206886, 0.0, 27.403152], [3.637041, 1.5175, 15.83661], [14.622114, 1.5175, 21.59718], [13.261969, 1.5175, 27.351441]]}}, "run_times": ["r²SCAN relaxation of a strained layer in the DFT code, 2 runs (20 atoms): 17 to 108 s each on 16 vCPUs (AMD EPYC, Intel Xeon).", "r²SCAN bands and permittivity of a strained layer in the DFT code, 2 runs (20 atoms): 182 to 291 s each on 16 vCPUs (AMD EPYC).", "r²SCAN, HSE06, dielectric-dependent hybrid and spin–orbit levels of a strained layer in the DFT code, 2 runs (20 atoms): 105 to 166 s each on 16 vCPUs (Intel Xeon).", "r²SCAN relaxation of the superlattice (100 atoms): 287 s on 16 vCPUs (AMD EPYC)."]}